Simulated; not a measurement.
{"formula": "LaIr2Si2", "space_group": "I4/mmm", "property": "plasma frequency and Fermi velocity", "method": {"name": "r²SCAN", "program": "The DFT code and BoltzTraP2 26.3.1", "known_error": "In our tests on 28 metals, its plasma frequencies missed the measured ones by 13% in the median and were mostly too high, most of all in the magnets Fe and FeSn, at 1.7 and 2.6 times the measured."}, "notes": ["BoltzTraP2 interpolated the bands from 210 irreducible k-points. The sums over the Fermi surface are at 300 K, without spin–orbit coupling. The plasma frequency is Drude's, unscreened. All electrons are taken to have one mean free path λ, which isn't calculated. Correlations that make electrons heavier are left out."], "structure": {"cell": {"a": 4.124, "c": 10.385}, "sites": [["La", "2a", 0, 0, 0], ["Ir", "4d", 0, 0.5, 0.25], ["Si", "4e", 0, 0, 0.3703]], "relaxed_in": "r²SCAN", "starting_structure": "a measured one from the Crystallography Open Database"}, "values": {"plasma_frequency_eV": 4.1, "rms_fermi_velocity_1e5_m_per_s": 6.2, "resistivity_times_mean_free_path_1e-16_ohm_m2": 18.8, "lowest_plasma_frequency_eV": 3.32, "highest_plasma_frequency_eV": 5.32, "resistivity_times_mean_free_path_along_best_axis_1e-16_ohm_m2": 11.6, "resistivity_times_mean_free_path_along_worst_axis_1e-16_ohm_m2": 27.1}, "ground_state": {"method": "r²SCAN", "program": "dft", "energy_above_hull_meV_per_atom": 0, "magnetic_order": "none"}, "notes_on_the_results": {"notes": ["The plasma frequency is 3.32 eV in the ab plane and 5.32 along c, with a root mean square of 4.10.", "The resistivity times λ is 27.1 × 10⁻¹⁶ Ω m² in the ab plane and 11.6 along c, with a harmonic mean of 18.8."]}, "run_times": {"this_property": ["r²SCAN single point with band energies, 3 runs (5 atoms, 512 k-points): from 9 s (bands at 320 k-points) to 14 s (bands at 210 k-points) on 4 vCPUs, summing to 33 s.", "BoltzTraP2, band interpolation and Boltzmann transport, 2 runs (5 atoms, 5 bands): 6 s (89 irreducible k-points) and 9 s (210 irreducible k-points) on 4 vCPUs (Intel Xeon).", "Together these used 3.2 vCPU-minutes."]}}